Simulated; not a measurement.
{"formula": "Rb2GeS3", "space_group": "C2/m", "property": "point defect", "of": {"defect": "Al on Ge's site"}, "method": {"name": "HSE06 supercell at one k-point, with the atoms held where r²SCAN+rVV10 left them after a search in PBEsol, and corrected for its size", "program": "VASP 6.6.1, with our DFT code for the band gap and the permittivities, and pydefect 0.10.1 for the correction"}, "notes": ["Charges from +1 to −1 were calculated, in a supercell of 48 atoms whose images lie 11.8 Å apart. There, at one mean-value k-point, away from Γ, VASP relaxed eleven defect structures with PBEsol, and then, with r²SCAN+rVV10, the best at each charge that the defect held. A relaxation stops, often at its first step in the second functional, once it is predicted to gain under 4 meV more in the first or 8 meV in the second, and that gain is counted. One that runs out of steps may have up to 50 meV left. The size correction (after Kumagai and Oba) uses a static permittivity of 6.2 to 7.6 by axis.", "This Al has no valence electron left to give once the defect's charge is −1, so at +1 the further holes are on the host's atoms. Only the nearest neighbours are listed, so longer bonds may be left out.", "The remaining notes are on the crystal's structure and ground state.", "The gap in r²SCAN+rVV10 is typically 20 to 30% too narrow, by our tests."], "caution": "Some of these results are doubtful; see the notes after them.", "structure": {"cell": {"a": 13.328, "b": 6.864, "c": 9.581, "beta": 124.89}, "sites": [["Rb", "4i", 0.082, 0, 0.3626], ["Rb", "4i", 0.3059, 0, 0.1844], ["Ge", "4i", 0.3804, 0, 0.8144], ["S", "4g", 0, 0.2552, 0], ["S", "4i", 0.2035, 0, 0.7739], ["S", "4i", 0.3873, 0, 0.5949]], "relaxed_in": "r²SCAN+rVV10", "starting_structure": "a measured one from the Crystallography Open Database"}, "values": {"host_band_gap_eV": 3.39, "stable_charges": [1, -1], "further_charges_may_be_stable": true, "transition_levels": [{"charges": "+1/-1", "above_valence_band_eV": 1.0, "below_conduction_band_eV": 2.39}]}, "ground_state": {"method": "r²SCAN+rVV10", "program": "our DFT code", "energy_above_hull_meV_per_atom": 0, "magnetic_order": "none"}, "notes_on_the_results": {"notes": ["VASP then ran HSE06 on three of the defect's structures and on the perfect cell, with the atoms held. Those are the states that were stable in r²SCAN or might become so, and the hybrid hasn't tested any other charge. The valence-band top is the perfect cell's highest level, moved by r²SCAN's step from its k-point to the true top, and the gap of 3.4 eV is HSE06's by our DFT code.", "As the Fermi level rises through the gap, the defect's charge goes from +1 to −1. (+1/−1) lies 1.00 eV above the valence-band top and 2.39 eV below the conduction-band bottom. It takes more than one electron at once, but there the charge 0 lies 0.07 eV higher, so near that a negative U isn't shown.", "Counting from the valence-band top, the study from r²SCAN+rVV10's energies, in the same gap, has (+1/0) at 0.72 eV; (0/−1) at 0.98 eV.", "At a charge of −1, it has 4 S at 2.19 to 2.34 Å, where Ge had 4 S at 2.16 to 2.30 Å. At a charge of +1, it has 4 S at 2.18 to 2.22 Å, where Ge had 4 S at 2.16 to 2.30 Å, and lies 0.5 Å off the site, and 2 S atoms have moved 0.8 to 0.9 Å off their sites, and two S have formed a bond of 2.17 Å.", "HSE06 often makes so wide a gap too narrow, by a few tenths of an eV or, in the widest, by over 2 eV, so levels may lie further from one edge or both than is given, and one just inside the true gap may be missed.", "The remaining notes are on the crystal's structure and ground state.", "Learned potentials relaxed some other structures of this formula and put them higher, and DFT didn't calculate them, so one may still be lower."], "on_the_method": {"known_error": "Only two deep acceptors' levels were checked, which were 0.06 and 0.13 eV deeper than measured."}}, "run_times": {"this_property": ["Our DFT code, r²SCAN single point, 2 runs (12 atoms): 7 s (30 k-points) and 13 s (108 k-points) on 4 vCPUs (AMD EPYC).", "Our DFT code, r²SCAN single point with band energies (12 atoms, 30 k-points, bands at 69 k-points): 7 s on 16 vCPUs (AMD EPYC).", "Our DFT code, r²SCAN single point with band energies (12 atoms, 30 k-points, bands at 11 k-points): 9 s on 4 vCPUs (AMD EPYC).", "Our DFT code, HSE06 single point with band energies (12 atoms, 30 k-points, bands at 2 k-points): 1.7 min on 16 vCPUs (Intel Xeon).", "Our DFT code, r²SCAN single point with band energies (12 atoms, 60 k-points, bands at 4 k-points): 12 s on 4 vCPUs (Intel Xeon).", "Our DFT code, r²SCAN DFPT Γ-point phonons, permittivity and Born charges with their ground state (12 atoms, 45 k-points, further k-points of its own for the field's response): 37 s on 16 vCPUs (Intel Xeon).", "pydefect, finite-size charge corrections, 12 runs: 2 to 3 s each on 4 vCPUs, summing to 26 s.", "Its runs, timed or not, include those on the perfect crystal, and the semilocal search for the defect's structures."]}}